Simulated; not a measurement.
{"formula": "Ce2Sm2C2Br2Cl3", "space_group": "C2/m", "property": "band gap", "method": {"name": "HSE06, without phonons or spin–orbit coupling", "program": "our DFT code", "known_error": "In our tests HSE06 left no gap in two magnets that are measured to have one of about 1 eV or more."}, "notes": ["The calculation keeps the crystal's symmetry, so it could miss a gap that needs orbitals or charges to order, or atoms to pair.", "The remaining notes are on the crystal's structure and ground state.", "Sm is calculated as trivalent, with its 4f electrons held in the core, so their moment and levels are left out. Its PAW file is pslibrary's, regenerated with an added f projector that was set by agreement with VASP.", "r²SCAN+rVV10 can give a metal moments that are too large, or that the real one lacks, and can choose the wrong order."], "caution": "The crystal's structure or ground state is in some doubt; see the notes after the results.", "structure": {"cell": {"a": 18.96, "b": 3.872, "c": 7.846, "beta": 106.66}, "sites": [["Ce", "4i", 0.4962, 0, 0.2851], ["Sm", "4i", 0.1609, 0, 0.6111], ["C", "4i", 0.0385, 0, 0.5253], ["Br", "4i", 0.3327, 0, 0.6715], ["Cl", "2a", 0, 0, 0], ["Cl", "4i", 0.3329, 0, 0.1326]], "relaxed_in": "r²SCAN+rVV10", "starting_structure": "a calculated one from the Open Quantum Materials Database"}, "values": {"band_gap_eV": 0.0}, "ground_state": {"method": "r²SCAN+rVV10", "program": "our DFT code", "energy_above_hull_meV_per_atom": 5, "band_gap_eV": 0.0, "magnetic_order_without_the_4f_moments_of_Sm": "ferromagnetic", "kind_of_order_is_decided_in_this_method": false}, "notes_on_the_results": {"notes": ["Neither spin has a gap at the Fermi level in HSE06.", "The remaining notes are on the crystal's structure and ground state.", "r²SCAN leaves the 4f electron of trivalent Ce at the Fermi level, which can make an insulator a metal. A partly filled 4f shell has several states in r²SCAN, and a calculation can end in one that is up to 0.1 eV per atom above the lowest. Sm is really divalent in salts such as its diiodide, but is held trivalent here. This crystal's salt-forming anions can't take three electrons from each Sm, so it may really hold Sm²⁺, with another gap, volume and energy, or lie above a mixture that does.", "The magnetic order is undecided, since the lowest states are too close to rank with confidence."]}, "run_times": {"this_property": ["Our DFT code, HSE06 single point with band energies, 2 runs (11 atoms, 63 k-points, bands at 14 k-points, spin-polarised): 18 to 44 min each on 16 vCPUs (Intel Xeon).", "Our DFT code, PBEsol+U single point, 2 runs (11 atoms, 12 k-points, spin-polarised): 1.9 to 2.4 min each on 4 vCPUs (Intel Xeon).", "Our DFT code, PBEsol+U search for the lowest filling of the orbitals (11 atoms, 12 k-points, spin-polarised, light settings): 59 s on 4 vCPUs (Intel Xeon).", "Together these used 17 vCPU-hours."]}}